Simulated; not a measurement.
{"formula": "Cu10Zn2Sb4S13", "space_group": "I-42m", "property": "band gap", "method": {"name": "HSE06, without phonons or spin–orbit coupling, but for the values that name the coupling", "program": "dft", "known_error": "In our tests on 80 compounds of Cu or Ag, HSE06 missed the measured gap by 0.35 eV on average, and was usually too narrow."}, "notes": ["HSE06's band edges were sought on its k-mesh, at points where the ground state's bands lie at or near their edges, and where its own levels pointed to a narrower gap. So a place that symmetry doesn't fix is usually taken from those bands, and is only rough.", "The change that spin–orbit coupling makes to the gap is from HSE06 made self-consistent with it.", "Coordinates of k are in the reciprocal axes of the conventional cell."], "values": {"band_gap_eV": 1.53, "gap_type": "indirect", "valence_top_at": "Γ", "conduction_bottom_at": "near k = (0, 0, 0.7)", "least_direct_gap_eV": 1.69, "least_direct_gap_at": "near k = (0, 0, 0.61)", "band_gap_with_spin_orbit_eV": 1.5, "least_direct_gap_with_spin_orbit_eV": 1.66}, "structure": {"cell": {"a": 10.347, "c": 10.43}, "sites": [["Cu", "4d", 0, 0.5, 0.25], ["Cu", "8f", 0.2224, 0, 0], ["Cu", "8g", 0.2554, 0, 0.5], ["Zn", "4e", 0, 0, 0.2279], ["Sb", "8i", 0.2301, 0.2301, 0.2373], ["S", "2a", 0, 0, 0], ["S", "8i", 0.119, 0.119, 0.6301], ["S", "16j", 0.1134, 0.364, 0.8843]], "relaxed_in": "r²SCAN", "starting_structure": "a calculated one from the Materials Project"}, "ground_state": {"method": "r²SCAN", "program": "dft", "energy_above_hull_meV_per_atom": 57, "band_gap_eV": 0.72, "band_gap_with_spin_orbit_eV": 0.68, "magnetic_order": "none"}, "run_times": {"this_property": ["HSE06 single point with band energies (29 atoms, 3×3×3 k-mesh, bands at 8 k-points): 3.5 min on 32 vCPUs (AMD EPYC).", "HSE06 single point with band energies (29 atoms, 2×2×2 k-mesh, bands at 2 k-points): 22 s on 16 vCPUs (AMD EPYC).", "HSE06+SOC single point with band energies (29 atoms, 2×2×2 k-mesh, bands at 2 k-points): 5.7 min on 32 vCPUs (Intel Xeon).", "Together these used 5.0 vCPU-hours."]}}